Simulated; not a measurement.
{"formula": "Au4Zn2In", "space_group": "R-3m", "property": "plasma frequency and Fermi velocity", "method": {"name": "r²SCAN", "program": "The DFT code and BoltzTraP2 26.3.1", "known_error": "In our tests on 28 metals, its plasma frequencies missed the measured ones by 13% in the median and were mostly too high, most of all in the magnets Fe and FeSn, at 1.7 and 2.6 times the measured."}, "notes": ["BoltzTraP2 interpolated the bands from 1248 irreducible k-points. The sums over the Fermi surface are at 300 K, without spin–orbit coupling. The plasma frequency is Drude's, unscreened. All electrons are taken to have one mean free path λ, which isn't calculated. Correlations that make electrons heavier are left out."], "structure": {"cell": {"a": 4.404, "c": 22.806}, "sites": [["Au", "6c", 0, 0, 0.1295], ["Au", "6c", 0, 0, 0.3929], ["Zn", "6c", 0, 0, 0.2424], ["In", "3a", 0, 0, 0]], "relaxed_in": "r²SCAN", "starting_structure": "a calculated one from the Alexandria database"}, "values": {"plasma_frequency_eV": 7.35, "rms_fermi_velocity_1e5_m_per_s": 12.0, "resistivity_times_mean_free_path_1e-16_ohm_m2": 11.3, "lowest_plasma_frequency_eV": 6.54, "highest_plasma_frequency_eV": 7.73, "resistivity_times_mean_free_path_along_best_axis_1e-16_ohm_m2": 10.4, "resistivity_times_mean_free_path_along_worst_axis_1e-16_ohm_m2": 13.6}, "ground_state": {"method": "r²SCAN", "program": "dft", "energy_above_hull_meV_per_atom": 77, "magnetic_order": "none"}, "notes_on_the_results": {"notes": ["The plasma frequency is 7.73 eV in the ab plane and 6.54 along c, with a root mean square of 7.35. On their own k-mesh, these sums have 0.26 states per eV and atom at the Fermi level.", "The resistivity times λ is 10.4 × 10⁻¹⁶ Ω m² in the ab plane and 13.6 along c, with a harmonic mean of 11.3."]}, "run_times": {"this_property": ["r²SCAN single point with band energies, 2 runs (7 atoms, 392 k-points): 14 s (bands at 66 k-points) and 23 s (bands at 169 k-points) on 4 vCPUs (Intel Xeon).", "r²SCAN single point with band energies, 5 runs (7 atoms, 392 k-points): from 8 s (bands at 320 k-points) to 36 s (bands at 1,248 k-points) on 16 vCPUs, summing to 91 s.", "BoltzTraP2, band interpolation and Boltzmann transport, 4 runs (7 atoms, 5 bands): from 10 s (169 irreducible k-points) to 18 s (1,248 irreducible k-points) on 4 vCPUs (Intel Xeon), summing to 53 s.", "Together these used 30 vCPU-minutes."]}}